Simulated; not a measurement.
{"material": "amorphous Hf₃₇Ta₃₀Si₂₇Nb₆ oxide", "family": "amorphous high-κ oxides", "design": {"base": "Hf", "second": "Si", "second_percent": 27, "third": "Nb", "third_percent": 6, "fourth": "Ta", "fourth_percent": 30, "nitrogen": 0}, "nominal_atomic_percent": {"Hf": 11.64, "Nb": 1.89, "O": 68.55, "Si": 8.49, "Ta": 9.43}, "method": "One cell of this glass, which learned potentials quenched from the melt and DFT then relaxed. One cell's values scatter about the glass's. Springs kept the hot anions from pairing. So fast a quench leaves more disorder than a real glass has, and the composition may really crystallise or unmix. VASP then calculated the cells in r²SCAN+rVV10 at one k-point, without spin. A cell counts as relaxed if no force is over 0.15 eV/Å. A learned potential proposes how the ions follow a strain or a field, and directions in which it slides are pinned. That can leave one cell's modulus a fifth too high. The moduli are Voigt's averages, an upper bound. Neighbours are counted within 1.32 times the cation's usual distance to its three nearest anions, and their means are over the cations. The mean bond length averages each kind of bond's median. The formation energy is from the elements' crystals and molecules, whose runs had their own cutoff and k-meshes, with no correction. The electrons' responses are plain r²SCAN's. The spectrum is of independent electrons on a finer mesh, with the empty bands raised by HSE06's shift. Tauc's line is fitted where α is 30,000 to 200,000 per cm, and no gap is given where it ends well below the cells' lowest transitions. The index is at 633 nm, from ε∞ in a finite field, with that spectrum's dispersion.", "check_against_measurements": {"summary": "Against measurements on dense films and bulk glasses of oxides and oxynitrides, this method's mean error, and its root-mean-square error in a change, were: density 1% low and 5% (45 cases); Young's modulus 18% low and 21% (29 cases); index 1% high and 3% (34 cases); dielectric constant κ 3% low and 37% (76 cases); Tauc gap 13% low and 23% (31 cases, and 1 with no value). Over amorphous materials of all sorts, they were 1% high and 2% for 50 bond lengths, and 1% high and 13% for 53 coordination numbers. No formation energy or thermal conductivity was compared.", "properties": {"density": {"bar": "met", "least_change_taken_as_resolved": "12%"}, "Young's modulus": {"bar": "missed, with an error in a change of 21% (23% among films), against a bar of 11% and 64% for predicting no change", "least_change_taken_as_resolved": "26%"}, "refractive index": {"bar": "missed, with an error in a change of 4.1% among films, against a bar of 3.5% and 19% for predicting no change", "least_change_taken_as_resolved": "7%"}, "dielectric constant κ": {"bar": "missed, with an error in a change of 37% (45% among films), against a bar of 15% and 90% for predicting no change", "least_change_taken_as_resolved": "57%"}, "Tauc gap": {"bar": "missed, with an error in a change of 23%, against a bar of 9% and 39% for predicting no change", "least_change_taken_as_resolved": "26%"}, "mean bond length": {"bar": "missed, with an error in a change of 2.7% among films, against a bar of 2% and 22% for predicting no change", "least_change_taken_as_resolved": "4%"}, "mean coordination number": {"bar": "missed, with an error in a change of 13% (15% among films), against a bar of 10% and 69% for predicting no change", "least_change_taken_as_resolved": "17%"}}}, "atoms_in_the_cell": {"Hf": 12, "Nb": 2, "O": 70, "Si": 8, "Ta": 10}, "density_g_per_cm3": 6.529, "youngs_modulus_gpa": 77.639, "mean_coordination": 5.25, "mean_bond_length_angstrom": 1.957, "formation_energy_ev_per_atom": -3.192, "bulk_modulus_gpa": 52.979, "shear_modulus_gpa": 30.913, "failures": [], "structure_from_the_learned_potential": {"cubic_cell_side_angstrom": 11.221, "positions_angstrom": {"Hf": [[11.207, 3.126, 2.661], [0.384, 8.11, 8.154], [7.329, 2.746, 2.067], [2.483, 8.076, 10.919], [2.311, 2.604, 0.266], [5.322, 10.3, 7.433], [6.63, 1.85, 5.268], [4.351, 0.258, 10.811], [9.808, 6.383, 6.221], [0.346, 5.484, 10.902], [9.381, 5.735, 2.421], [8.996, 11.107, 3.975]], "Nb": [[8.828, 9.728, 7.457], [3.918, 2.609, 3.038]], "O": [[5.229, 3.014, 1.846], [2.036, 4.476, 11.098], [4.794, 1.639, 4.301], [1.625, 9.412, 9.494], [3.755, 7.227, 9.62], [2.065, 0.841, 10.359], [1.534, 9.989, 5.296], [9.617, 4.834, 7.354], [1.599, 8.981, 2.594], [5.668, 5.944, 11.062], [9.453, 5.603, 0.001], [7.931, 6.969, 6.264], [5.971, 0.036, 0.728], [5.418, 8.636, 2.687], [4.696, 4.555, 8.722], [7.22, 5.803, 9.196], [7.925, 10.53, 10.142], [3.259, 9.886, 0.508], [8.453, 1.242, 0.491], [7.257, 3.514, 0.079], [2.27, 1.382, 5.478], [4.17, 0.905, 7.485], [9.629, 7.925, 7.933], [5.935, 8.159, 5.213], [3.411, 7.939, 4.477], [10.082, 1.206, 2.632], [8.671, 0.395, 7.95], [3.373, 1.098, 1.484], [8.847, 2.899, 9.099], [10.683, 2.538, 7.247], [2.104, 3.118, 2.365], [7.404, 1.28, 3.372], [0.296, 2.242, 0.735], [1.013, 6.835, 9.537], [6.379, 0.154, 6.11], [6.677, 3.853, 3.907], [1.373, 0.595, 3.285], [7.08, 9.348, 7.817], [11.097, 4.165, 9.454], [1.518, 0.703, 7.735], [7.359, 5.937, 1.624], [8.881, 9.908, 5.656], [9.631, 10.013, 0.734], [6.299, 1.484, 9.213], [3.815, 9.607, 6.407], [5.733, 5.565, 5.733], [5.546, 7.29, 7.602], [0.447, 7.147, 6.496], [9.077, 3.65, 2.358], [6.695, 8.425, 0.434], [4.087, 2.268, 10.249], [0.761, 7.567, 0.644], [4.044, 4.227, 4.088], [5.989, 2.907, 6.904], [9.672, 5.886, 4.32], [3.846, 7.26, 1.026], [10.835, 10.068, 8.087], [4.706, 10.302, 9.332], [10.904, 0.639, 5.357], [10.468, 0.726, 10.023], [9.678, 7.637, 2.015], [10.987, 3.123, 4.635], [7.896, 10.165, 2.595], [3.04, 2.985, 7.583], [3.563, 10.369, 3.738], [10.462, 9.853, 3.393], [11.216, 4.983, 1.858], [5.334, 6.311, 3.356], [8.74, 1.795, 5.424], [0.691, 10.689, 0.994]], "Si": [[5.498, 4.894, 4.292], [1.191, 0.303, 4.861], [10.293, 2.156, 5.728], [4.949, 7.849, 3.997], [6.374, 6.978, 6.247], [10.09, 3.641, 8.325], [2.716, 1.515, 7.021], [3.052, 9.452, 5.014]], "Ta": [[10.333, 0.676, 0.804], [10.967, 8.945, 1.837], [7.631, 5.252, 10.947], [8.121, 1.167, 9.559], [4.841, 2.677, 8.361], [5.246, 6.234, 9.144], [5.643, 7.16, 1.417], [0.821, 11.137, 9.257], [2.46, 10.585, 2.182], [7.474, 10.128, 0.758]]}}, "structure_relaxed_by_dft": {"cubic_cell_side_angstrom": 11.172, "positions_angstrom": {"Hf": [[11.158, 3.122, 2.666], [0.431, 8.08, 8.137], [7.289, 2.682, 2.023], [2.479, 8.016, 10.905], [2.329, 2.63, 0.283], [5.29, 10.222, 7.399], [6.596, 1.834, 5.262], [4.339, 0.28, 10.761], [9.787, 6.388, 6.194], [0.342, 5.468, 10.88], [9.299, 5.693, 2.402], [8.947, 11.045, 3.982]], "Nb": [[8.799, 9.647, 7.462], [3.889, 2.603, 3.082]], "O": [[5.184, 3.006, 1.864], [2.053, 4.506, 11.103], [4.764, 1.594, 4.312], [1.62, 9.374, 9.5], [3.759, 7.285, 9.554], [2.082, 0.87, 10.314], [1.487, 9.91, 5.255], [9.608, 4.819, 7.304], [1.597, 8.906, 2.533], [5.635, 5.904, 10.955], [9.393, 5.567, 11.158], [7.954, 7.125, 6.262], [5.95, 0.054, 0.745], [5.357, 8.602, 2.6], [4.612, 4.58, 8.624], [7.171, 5.78, 9.086], [7.893, 10.495, 10.101], [3.275, 9.837, 0.494], [8.402, 1.237, 0.524], [7.179, 3.445, 0.033], [2.254, 1.354, 5.441], [4.163, 0.899, 7.445], [9.636, 7.853, 7.984], [5.929, 8.186, 5.129], [3.393, 7.868, 4.454], [10.039, 1.198, 2.65], [8.638, 0.394, 7.918], [3.352, 1.099, 1.484], [8.796, 2.931, 9.056], [10.657, 2.498, 7.245], [2.096, 3.129, 2.398], [7.37, 1.249, 3.368], [0.311, 2.244, 0.757], [1.073, 6.795, 9.507], [6.359, 0.123, 6.087], [6.685, 3.835, 3.861], [1.357, 0.589, 3.246], [7.054, 9.309, 7.848], [11.082, 4.134, 9.425], [1.525, 0.63, 7.695], [7.288, 5.849, 1.578], [8.866, 9.85, 5.659], [9.581, 9.962, 0.708], [6.26, 1.499, 9.152], [3.74, 9.533, 6.412], [5.846, 5.585, 5.695], [5.499, 7.342, 7.511], [0.46, 7.159, 6.439], [9.031, 3.608, 2.315], [6.665, 8.352, 0.398], [4.081, 2.301, 10.212], [0.698, 7.499, 0.63], [4.071, 4.205, 4.152], [5.943, 2.93, 6.846], [9.574, 5.85, 4.308], [3.793, 7.136, 1.028], [10.775, 10.022, 8.099], [4.709, 10.265, 9.298], [10.84, 0.623, 5.335], [10.406, 0.769, 9.992], [9.56, 7.608, 2.004], [10.938, 3.117, 4.638], [7.863, 10.089, 2.589], [2.98, 2.957, 7.552], [3.54, 10.299, 3.739], [10.43, 9.812, 3.371], [11.147, 4.981, 1.862], [5.331, 6.285, 3.33], [8.69, 1.792, 5.425], [0.689, 10.63, 0.96]], "Si": [[5.529, 4.884, 4.284], [1.168, 0.28, 4.821], [10.245, 2.138, 5.724], [4.923, 7.834, 3.935], [6.395, 7.039, 6.195], [10.07, 3.629, 8.293], [2.695, 1.481, 6.987], [3.008, 9.372, 5.003]], "Ta": [[10.289, 0.684, 0.821], [10.893, 8.88, 1.812], [7.58, 5.183, 10.836], [8.087, 1.18, 9.515], [4.796, 2.691, 8.313], [5.212, 6.247, 9.045], [5.614, 7.08, 1.384], [0.814, 11.092, 9.252], [2.462, 10.529, 2.16], [7.435, 10.059, 0.758]]}}, "run_times": ["melt and quench on the learned potential PET-MAD-S 1.6 (with VASP's single points, to correct its pressure), 6 runs (98 to 102 atoms): 6,180 to 7,715 s each on 4 vCPUs (AMD EPYC).", "r²SCAN+rVV10 relaxation in VASP, 6 runs (98 to 102 atoms): 259 to 1,085 s each on 16 vCPUs (AMD EPYC, Intel Xeon).", "r²SCAN response to a field in VASP, 4 runs (98 to 102 atoms): 964 to 2,222 s each on 16 vCPUs (Intel Xeon).", "r²SCAN+rVV10 force constants in VASP, 4 runs (98 to 102 atoms): 602 to 815 s each on 16 vCPUs (AMD EPYC, Intel Xeon).", "r²SCAN+rVV10 elastic constants in VASP, with no result: 1,502 s on 16 vCPUs (AMD EPYC).", "HSE06 levels in VASP, 4 runs (98 to 102 atoms): 124 to 519 s each on 16 vCPUs (AMD EPYC, Intel Xeon).", "r²SCAN optical spectrum in VASP, 4 runs (98 to 102 atoms): 519 to 1,007 s each on 16 vCPUs (AMD EPYC, Intel Xeon).", "r²SCAN+rVV10 elastic constants in VASP, 5 runs (98 to 102 atoms): 941 to 2,187 s each on 16 vCPUs (AMD EPYC, Intel Xeon)."]}